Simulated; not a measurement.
{"material": "amorphous Si₇₂Al₂₂Ca₆ oxynitride with 70% N", "family": "silicate glasses and oxynitrides", "design": {"base": "Si", "second": "Al", "second_percent": 22, "third": "Ca", "third_percent": 6, "fourth": null, "fourth_percent": 0, "nitrogen": 70}, "nominal_atomic_percent": {"Al": 9.34, "Ca": 2.55, "N": 40.28, "O": 17.26, "Si": 30.57}, "method": "One cell of this glass, which learned potentials quenched from the melt and DFT then relaxed. One cell's values scatter about the glass's. Springs kept the hot anions from pairing. So fast a quench leaves more disorder than a real glass has, and the composition may really crystallise or unmix. VASP then calculated the cells in r²SCAN+rVV10 at one k-point, without spin. A cell counts as relaxed if no force is over 0.15 eV/Å. A learned potential proposes how the ions follow a strain or a field, and directions in which it slides are pinned. That can leave one cell's modulus a fifth too high. The moduli are Voigt's averages, an upper bound. Neighbours are counted within 1.32 times the cation's usual distance to its three nearest anions, and their means are over the cations. The mean bond length averages each kind of bond's median. The formation energy is from the elements' crystals and molecules, whose runs had their own cutoff and k-meshes, with no correction. The electrons' responses are plain r²SCAN's. The spectrum is of independent electrons on a finer mesh, with the empty bands raised by HSE06's shift. Tauc's line is fitted where α is 30,000 to 200,000 per cm, and no gap is given where it ends well below the cells' lowest transitions. The index is at 633 nm, from ε∞ in a finite field, with that spectrum's dispersion.", "check_against_measurements": {"summary": "Against measurements on dense films and bulk glasses of oxides and oxynitrides, this method's mean error, and its root-mean-square error in a change, were: density 1% low and 5% (45 cases); Young's modulus 18% low and 21% (29 cases); index 1% high and 3% (34 cases); dielectric constant κ 3% low and 37% (76 cases); Tauc gap 13% low and 23% (31 cases, and 1 with no value). Over amorphous materials of all sorts, they were 1% high and 2% for 50 bond lengths, and 1% high and 13% for 53 coordination numbers. No formation energy or thermal conductivity was compared.", "properties": {"density": {"bar": "met", "least_change_taken_as_resolved": "12%"}, "Young's modulus": {"bar": "missed, with an error in a change of 21% (23% among films), against a bar of 11% and 64% for predicting no change", "least_change_taken_as_resolved": "26%"}, "refractive index": {"bar": "missed, with an error in a change of 4.1% among films, against a bar of 3.5% and 19% for predicting no change", "least_change_taken_as_resolved": "7%"}, "dielectric constant κ": {"bar": "missed, with an error in a change of 37% (45% among films), against a bar of 15% and 90% for predicting no change", "least_change_taken_as_resolved": "45%"}, "Tauc gap": {"bar": "missed, with an error in a change of 23%, against a bar of 9% and 39% for predicting no change", "least_change_taken_as_resolved": "26%"}, "mean bond length": {"bar": "missed, with an error in a change of 2.7% among films, against a bar of 2% and 22% for predicting no change", "least_change_taken_as_resolved": "4%"}, "mean coordination number": {"bar": "missed, with an error in a change of 13% (15% among films), against a bar of 10% and 69% for predicting no change", "least_change_taken_as_resolved": "17%"}}}, "atoms_in_the_cell": {"Al": 9, "Ca": 2, "N": 39, "O": 17, "Si": 30}, "density_g_per_cm3": 3.045, "youngs_modulus_gpa": 209.99, "mean_coordination": 4.244, "mean_bond_length_angstrom": 1.828, "formation_energy_ev_per_atom": -1.704, "static_dielectric_constant": 8.489, "refractive_index": 1.919, "tauc_gap_ev": 4.977, "bulk_modulus_gpa": 142.481, "shear_modulus_gpa": 83.704, "electronic_dielectric_constant": 3.594, "hse06_gap_between_levels_at_gamma_ev": 4.378, "failures": [], "structure_from_the_learned_potential": {"cubic_cell_side_angstrom": 10.282, "positions_angstrom": {"Al": [[7.966, 9.607, 5.189], [8.491, 8.09, 7.429], [1.874, 1.801, 3.779], [7.885, 4.725, 9.99], [5.691, 5.672, 8.9], [0.689, 2.32, 1.201], [3.551, 6.544, 1.858], [2.425, 6.591, 8.894], [0.127, 0.673, 6.533]], "Ca": [[6.52, 4.324, 2.616], [5.252, 1.27, 3.689]], "N": [[1.75, 9.034, 1.842], [1.375, 2.523, 8.431], [6.881, 1.318, 9.849], [4.211, 6.76, 8.861], [7.931, 3.829, 5.954], [5.117, 2.491, 1.501], [1.449, 1.84, 5.651], [0.353, 4.406, 6.477], [3.104, 9.329, 9.59], [3.276, 3.568, 6.514], [9.154, 8.684, 3.854], [1.486, 7.738, 7.885], [0.446, 4.141, 1.258], [2.9, 3.825, 0.388], [0.632, 9.8, 9.619], [8.703, 10.119, 1.213], [9.62, 7.715, 0.612], [1.794, 9.969, 6.915], [3.422, 7.582, 3.353], [6.183, 4.129, 9.807], [4.24, 2.157, 8.952], [0.31, 6.501, 2.789], [8.312, 5.387, 1.473], [2.841, 0.151, 4.172], [7.109, 8.032, 1.915], [9.246, 1.74, 7.432], [1.303, 5.205, 8.9], [8.173, 9.156, 8.947], [9.159, 4.14, 8.862], [9.628, 9.215, 6.43], [5.566, 8.875, 8.093], [2.06, 6.513, 0.711], [2.176, 1.386, 0.63], [1.343, 7.644, 5.087], [3.184, 3.084, 3.48], [6.101, 5.923, 7.07], [0.383, 1.635, 2.801], [9.414, 4.032, 3.698], [5.443, 4.171, 4.74]], "O": [[2.924, 5.479, 4.858], [4.18, 1.102, 6.356], [4.645, 7.559, 0.912], [7.134, 0.785, 6.073], [9.0, 1.632, 4.833], [9.193, 6.24, 5.049], [4.21, 7.683, 5.909], [7.109, 8.232, 6.148], [9.292, 6.578, 7.721], [4.382, 5.063, 2.151], [4.604, 9.679, 2.41], [7.145, 10.129, 3.569], [5.669, 9.438, 0.085], [7.238, 6.513, 9.783], [5.883, 3.112, 7.138], [8.076, 2.282, 2.148], [9.575, 1.947, 10.263]], "Si": [[2.726, 0.596, 5.812], [4.516, 8.354, 9.394], [9.339, 4.629, 5.323], [2.695, 2.426, 9.647], [9.785, 5.027, 2.326], [9.387, 9.244, 10.137], [10.153, 5.24, 8.002], [1.566, 4.89, 0.258], [3.757, 4.086, 4.845], [1.817, 9.253, 8.494], [5.587, 2.557, 10.106], [6.673, 9.914, 9.08], [9.87, 2.613, 8.71], [10.114, 7.329, 4.202], [8.164, 1.359, 0.739], [1.957, 10.017, 0.456], [8.168, 9.242, 2.629], [5.632, 7.613, 6.796], [9.301, 2.34, 3.386], [8.048, 6.966, 0.889], [1.598, 3.219, 6.772], [6.313, 4.443, 6.181], [8.098, 2.096, 6.223], [5.593, 8.692, 1.555], [3.818, 3.526, 1.865], [3.02, 7.071, 4.892], [0.89, 8.434, 6.475], [3.061, 9.188, 3.024], [0.855, 7.492, 1.488], [4.404, 2.491, 7.277]]}}, "structure_relaxed_by_dft": {"cubic_cell_side_angstrom": 10.266, "positions_angstrom": {"Al": [[7.941, 9.58, 5.176], [8.467, 8.074, 7.407], [1.87, 1.805, 3.772], [7.878, 4.713, 9.965], [5.688, 5.669, 8.893], [0.693, 2.311, 1.208], [3.553, 6.54, 1.85], [2.424, 6.594, 8.878], [0.09, 0.685, 6.448]], "Ca": [[6.509, 4.315, 2.602], [5.264, 1.256, 3.729]], "N": [[1.744, 9.015, 1.845], [1.38, 2.519, 8.421], [6.882, 1.325, 9.82], [4.211, 6.761, 8.837], [7.924, 3.823, 5.941], [5.125, 2.492, 1.506], [1.447, 1.857, 5.637], [0.359, 4.404, 6.467], [3.095, 9.327, 9.573], [3.29, 3.557, 6.507], [9.13, 8.669, 3.843], [1.481, 7.736, 7.87], [0.48, 4.13, 1.265], [2.92, 3.819, 0.378], [0.631, 9.785, 9.619], [8.677, 10.101, 1.211], [9.601, 7.698, 0.609], [1.762, 9.967, 6.894], [3.444, 7.575, 3.352], [6.177, 4.123, 9.791], [4.245, 2.14, 8.939], [0.316, 6.483, 2.783], [8.312, 5.362, 1.464], [2.826, 0.155, 4.167], [7.089, 8.002, 1.914], [9.218, 1.715, 7.429], [1.307, 5.201, 8.882], [8.168, 9.149, 8.915], [9.154, 4.121, 8.85], [9.594, 9.205, 6.395], [5.556, 8.867, 8.097], [2.065, 6.509, 0.702], [2.183, 1.389, 0.644], [1.338, 7.65, 5.066], [3.178, 3.081, 3.474], [6.083, 5.91, 7.062], [0.377, 1.606, 2.801], [9.422, 4.014, 3.696], [5.442, 4.168, 4.727]], "O": [[2.913, 5.471, 4.851], [4.169, 1.089, 6.345], [4.618, 7.578, 0.897], [7.087, 0.787, 6.036], [9.005, 1.618, 4.857], [9.176, 6.231, 5.038], [4.185, 7.683, 5.911], [7.078, 8.22, 6.142], [9.276, 6.567, 7.707], [4.373, 5.06, 2.156], [4.581, 9.688, 2.403], [7.108, 10.105, 3.554], [5.675, 9.445, 0.1], [7.222, 6.496, 9.766], [5.898, 3.081, 7.106], [8.061, 2.275, 2.165], [9.565, 1.944, 10.262]], "Si": [[2.706, 0.6, 5.804], [4.508, 8.348, 9.402], [9.332, 4.62, 5.315], [2.7, 2.416, 9.632], [9.782, 5.011, 2.321], [9.367, 9.228, 10.118], [10.138, 5.228, 7.991], [1.586, 4.879, 0.251], [3.757, 4.08, 4.833], [1.804, 9.254, 8.479], [5.588, 2.552, 10.094], [6.67, 9.905, 9.066], [9.857, 2.592, 8.697], [10.094, 7.318, 4.188], [8.147, 1.358, 0.745], [1.955, 10.007, 0.464], [8.148, 9.22, 2.62], [5.602, 7.598, 6.807], [9.291, 2.324, 3.397], [8.035, 6.945, 0.889], [1.606, 3.225, 6.767], [6.312, 4.44, 6.17], [8.053, 2.095, 6.238], [5.586, 8.693, 1.568], [3.817, 3.515, 1.866], [3.008, 7.065, 4.884], [0.875, 8.427, 6.463], [3.05, 9.177, 3.024], [0.851, 7.48, 1.481], [4.411, 2.471, 7.268]]}}, "run_times": ["melt and quench on the learned potential PET-MAD-S 1.6 (with VASP's single points, to correct its pressure), 6 runs (97 to 101 atoms): 5,475 to 7,598 s each on 4 vCPUs (AMD EPYC).", "r²SCAN+rVV10 relaxation in VASP, 6 runs (97 to 101 atoms): 233 to 473 s each on 16 vCPUs (AMD EPYC).", "r²SCAN response to a field in VASP, 4 runs (97 to 101 atoms): 727 to 1,452 s each on 16 vCPUs (AMD EPYC).", "r²SCAN+rVV10 force constants in VASP, 4 runs (97 to 101 atoms): 351 to 708 s each on 16 vCPUs (AMD EPYC).", "r²SCAN+rVV10 elastic constants in VASP, 6 runs (97 to 101 atoms): 452 to 897 s each on 16 vCPUs (AMD EPYC, Intel Xeon).", "HSE06 levels in VASP, 4 runs (97 to 101 atoms): 86 to 146 s each on 16 vCPUs (AMD EPYC).", "r²SCAN optical spectrum in VASP, 4 runs (97 to 101 atoms): 340 to 694 s each on 16 vCPUs (AMD EPYC)."]}